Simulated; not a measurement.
{"formula": "SmCrO4", "space_group": "I4_122", "property": "orbital make-up of the electronic states", "method": {"name": "r²SCAN+U (U = 1 eV on Cr), with Löwdin's projections of the states", "program": "our DFT code", "known_error": "In our tests on eleven compounds of Cr to Ni, VASP's U, which acts on other orbitals than our DFT code's, gave the d states 1 to 9 points more of the valence edge, in one made the lowest empty state another band's, and moved the d states' centre up by up to 0.4 eV and the anion's p down by up to 0.6 in the five where those were compared, while another choice of orbitals often changes a share by 10 to 60% of itself."}, "notes": ["Our DFT code projects the states on free atoms' orbitals, made orthogonal by Löwdin's method, and our own script averages over energy, so counts and shares are approximate.", "A shell's centre is the mean energy of the middle 80% of its filled states, over all its element's atoms, and its marks are the means around their 10% and 90% points. Its count includes its share of the bonds, so a formally empty shell has one too.", "What a shell has below the lowest energy that is counted, as in the 2s bands of N, O and F, is left out, so its count can be short.", "Energies are from the valence-band top, and states are counted down to −12 eV. A shell may have gaps between its marks, so its centre is a mean and needn't be a level. Weight in a distant band can pull a mark far out, and the centre too.", "The U lowers the filled states of the shell that it acts on and raises the empty ones, so these figures depend on its size.", "The shares of the highest filled and the lowest empty state are means over any states that are degenerate with them. Those within 0.3 eV can differ, since a flatter band nearby can outweigh that state.", "The rest of the states lies in shells that aren't named, such as most elements' outer s, or in no orbital, as between the atoms. Most metals' empty p shells aren't projected on, so their neighbours' counts and shares take in part of that weight.", "The d shell of Sm is wide enough to take in part of the neighbours' states, so its weight in the filled states can be too high.", "The remaining notes are on the crystal's structure and ground state.", "Sm is calculated as trivalent, with its 4f electrons held in the core, so their moment and levels are left out. Its PAW file is pslibrary's, regenerated with an added f projector that was set by agreement with VASP.", "Sm's empty 4f level may really lie below the conduction band, and narrow the gap.", "r²SCAN+U can choose the wrong magnetic order, or give one to a crystal that really has none.", "With a U, an order of the d orbitals can distort a crystal far more than it really does."], "caution": "The crystal's structure or ground state is in some doubt; see the notes after the results.", "values": {"filled_shells": {"Sm 5d": {"electrons_per_atom": 1.1, "centre_eV": -4.62, "lower_mark_eV": -6.0, "upper_mark_eV": -2.7}, "Cr 3d": {"electrons_per_atom": 3.9, "centre_eV": -4.98, "lower_mark_eV": -6.1, "upper_mark_eV": -1.4}, "O 2p": {"electrons_per_atom": 4.8, "centre_eV": -4.04, "lower_mark_eV": -5.8, "upper_mark_eV": -2.5}}, "shares_within_0.3_eV_of_the_valence_band_top_percent": {"Cr 3d": 47, "O 2p": 45, "Sm 5d": 3, "the rest": 5}, "shares_within_0.3_eV_of_the_conduction_band_bottom_percent": {"Cr 3d": 54, "O 2p": 37, "Sm 5d": 4, "the rest": 4}, "shares_of_the_highest_filled_state_percent": {"O 2p": 50, "Cr 3d": 45, "Sm 5d": 1, "the rest": 4}, "shares_of_the_lowest_empty_state_percent": {"Cr 3d": 57, "O 2p": 31, "Sm 5d": 8, "the rest": 3}, "other_spins_edge_below_the_valence_band_top_eV": 2.15, "other_spins_edge_above_the_conduction_band_bottom_eV": 0.64, "top_and_bottom_have_opposite_spins": false}, "structure": {"cell": {"a": 7.25, "c": 6.336}, "sites": [["Sm", "4a", 0, 0, 0], ["Cr", "4b", 0, 0, 0.5], ["O", "16g", 0.0052, 0.1799, 0.3291]], "relaxed_in": "r²SCAN+U (U = 1 eV on Cr)", "starting_structure": "a measured one from the Crystallography Open Database"}, "ground_state": {"method": "r²SCAN+U", "program": "our DFT code", "energy_above_hull_meV_per_atom": 0, "magnetic_order_without_4f_moments": "ferromagnetic"}, "notes_on_the_results": {"notes": ["The remaining notes are on the crystal's structure and ground state.", "The crystal's structure is within 0.1 Å of space group I4_1/amd.", "The crystal's relaxation began in space group I4_1/amd with 12 atoms in the primitive cell, and didn't keep that symmetry.", "The electrons with a U may settle in several states, and this is the lowest that a search found in this cell.", "In our tests on oxides of tetravalent or pentavalent Cr, so narrow a gap in r²SCAN with a U was typically a quarter of HSE06's. So it may be several times too narrow, though the only one that we could set against measurement was too wide."]}, "run_times": {"this_property": ["Our DFT code, r²SCAN+U single point with density of states (12 atoms, 6×6×6 k-mesh, 12×12×12 k-mesh for the density of states, spin-polarised): 53 s on 16 vCPUs (AMD EPYC)."]}}